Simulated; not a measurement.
{"film": "amorphous In–Ga–Zn oxide (In:Ga:Zn = 3:1:1)", "defect": "a proton", "series": "Protons in whole cells of amorphous In–Ga–Zn oxides, from film to film", "method": "Plane-wave PAW DFT in our DFT code, at the one k-point (¼, ¼, ¼) and at the film's own fixed lattice. r²SCAN found the structures, with the middle of a smooth cutoff at 330 eV in the searches and then at 540 eV. HSE06, DD-PBE0 and HISS are single points at those structures, at 510 eV. DD-PBE0 has 1/ε∞ = 0.26 of exact exchange, by the film's calculated ε∞, and HISS is a double range-separated hybrid. An even number of electrons was relaxed without spin, and then tested for a lower magnetic state in r²SCAN, but not in the hybrids. \"HSE06, relaxed\" has each structure converged again in HSE06. The search alone was at the k-point (½, ½, ½). A site is named by the metals about its O in the perfect film. The proton was relaxed from three starts on every O, and from more on the lower ones, with no anneal of the film. The hydride was relaxed in holes throughout the cell, and again about the lowest. A minimum or a hop wasn't kept if its atoms that move over 0.5 Å are 20 or more, and form a chain across the cell, and so join their own images. A glass can relax for good when it's disturbed. So at low or limiting minima the defect was undone and the film relaxed, and any gain of over 0.05 eV was added back there, and at each minimum that is nearer to that film than to the first. That test can miss a gain, so a low site may still owe some of its depth to one. It can also find a gain that a form hadn't taken, which puts that form too high. H⁻ was also searched at a few single sites of the same cell, at (¼, ¼, ¼) and with its hops. The lowest of those forms count too where, after tests for a chain and for a gain, they lie clearly under the others in r²SCAN or in a hybrid's single point. At −1, H was also searched throughout the cell as a hydroxyl beside two electrons that metals trap, mostly by drawing two metals together as the O between them made way. That search was at (¼, ¼, ¼), and passed over any form whose undoing left the glass itself lower. Each such form has its own correction for images. It had no hops, so how fast it arises is unknown. Hops between those minima were then tried in rounds, the likeliest to carry the flow first, by nudged elastic bands or from guessed saddles, and each saddle was converged and relaxed down both sides. It gets the lesser of their gains, and lies no lower than either. A converged elastic band also joins its own ends, at its top, and a low one that failed to was run longer, with twice the images. A band can step over a narrow saddle or a gain, or pass through a minimum or a hop that spans the cell, and so may join its ends too low. The search paired only minima whose O lie within 3.5 Å in the perfect film, and tried at most two hops between two O. But the film can shift two O together, so a last stage also allowed pairs whose O lie further apart, and any hop that was guessed to be low. It tried those that were likely to lower the way across, in up to six rounds. The long-range barrier is the top of the lowest way that was found from a site to its own periodic image, over the cell's lowest site, without the zero-point energy. The diffusivity D is that of one defect in equilibrium on the whole periodic network, as the mean of three axes. The search aims at the lowest way in any direction, so D is often that of one channel, which repeats from cell to cell. Rates are from harmonic transition-state theory with quantum modes and no thermal expansion, times Skodje and Truhlar's tunnelling factor for a parabolic barrier. A prefactor is one saddle's rate divided by exp(−barrier/kT), so it includes the zero-point energy, which the barrier leaves out. Every method's rate has r²SCAN's prefactor, in which any other mode within 15 cm⁻¹ of zero counts as 15. The modes are the whole cell's, at the search's settings. A site's share of the time includes its vibrations' free energy, and a rate from the lowest site counts only for that site's share. Only the sites and saddles that matter most were converged at 540 eV, and have their own hybrids and modes. The rest keep the search's energies, moved as those moved on average, though a hybrid can reorder them by a few tenths of an eV. A linear fit of ours, of the hybrids' energies to interatomic distances, then picked any further minima of charge +1 that a hybrid might put under the lowest, and up to three of those were converged too. One was passed over if it lay in another relaxed film, or if its own or a neighbour's undoing showed a gain in r²SCAN, or by that fit one of over half its depth in a hybrid. No value is the fit's. It also picked saddles to converge, where their assumed heights made a hybrid's way across seem too low or too high. A step's free energy is never taken as lower than that of either end. Where unconverged minima more than halved D in that way, the weightiest were converged too. A missed hop would make D too low, and a missed deeper site too high. A real film also has rarer and deeper sites than one cell, and other defects that trap, so fewer defects should move more slowly there. A formation energy has the Fermi level at the same method's conduction edge, with the atoms at rest, counts O from ½O₂ and H from ½H₂, and has Kumagai and Oba's correction for a charge's images, as the mean over the cell's converged structures at that charge. The level is the Fermi level at which the lowest forms that were found at the two charges tie, wherever they lie in the cell. It's counted from that edge, so one in the gap is negative. D at the edge is for the Fermi level at the conduction edge, if the proton freely becomes the cell's lowest hydride or, where that was searched, its lowest hydroxyl beside two trapped electrons, which are assumed not to move. It counts H's own three modes in each. A hydride can in fact hop, which may raise it by several decades where the (+1/−1) level is in the gap, while a lower form at −1 would lower it. In, Ga and Zn count as bonded to O within 2.65, 2.35 and 2.5 Å, and to H within 2.45, 2.2 and 2.25. A bond to O is broken or made if it passes that by 0.15 Å on both sides.", "film's_making": "The film is modelled by 8 cubic, periodic and stoichiometric cells of 168 atoms, with no surface and no hydrogen of their own. A learned potential cooled each from a melt, at 10 K/ps from 1,900 to 700 K, at no pressure. r²SCAN relaxed the cells to zero pressure, though a cube keeps a shear stress of about 1 GPa, and aged them: it put a vacancy (neutral, and +2) or a proton at each O, or a hydride beside each metal atom, relaxed, undid that and relaxed again, and kept any form that was over 0.04 eV lower with no O–O or metal–metal bond. A wider search can still find lower ones. A sputtered or ALD film isn't made so, and its structure may differ.", "known_errors": "In six cells of different compositions, r²SCAN's search went on with more starts at every O and about 70% more hops, but within its limits on which minima it pairs. That moved the barrier by at most 0.04 eV (3%), and D at 300 °C by at most 0.4 of a decade. An anneal by a learned potential, of 32 ps at up to 900 K, then led to a deeper site in two, by 0.12 and 0.18 eV (9 and 15% of the barrier, and about a decade in D), or in all six, by up to 0.5, if changes that span the cell count. In 14 cells the lowest site and the two weightiest saddles were converged again in a cell eight times as large, in r²SCAN at the lower cutoff and with no new search. The heights of 27 saddles moved by 0.12 eV (root mean square; 9% of the mean barrier), and by up to 0.3, while 1 didn't converge. None of those cells was of lowered density. Some of a site's depth in a hybrid may be a gain of the film's that r²SCAN lacks. The remaining tests were of single hops in such films. At the full cutoff and with opposite finite differences, 12 hops' r²SCAN prefactors moved by 0.08 of a decade (root mean square; 20%), but the harmonic approximation itself wasn't tested. At the same structures, 31 r²SCAN barriers differed in VASP by 0.05 eV (root mean square; 6%). Against the RPA at the same structures, 36 barriers of defects with H were on average 12% lower in r²SCAN, and 7 to 8% in HSE06 and DD-PBE0, while HISS's scattered by 12%. For 24 of bare vacancies, the root mean square difference was 5% in HSE06 and DD-PBE0, 10% in r²SCAN and 14% in HISS.", "lab_check": "For H⁺ in crystalline In₂O₃, HSE06's diffusivity at 450 °C was 6 times the measured one, within our bar of 30 times, but its activation energy was 44% (0.21 eV) too high, which misses our bar of 25%. In amorphous InGaZnO₄, HSE06's diffusivity (a geometric mean of eight cells) was off from four measured ones by a factor of 12 (from the logarithms' root mean square), within the bar of 30, being about 12 times too low at 100 °C and 19 times too high at 400. Its activation energy was 54% (0.44 eV) over the slope through those four, which misses the bar of 25%, and the other methods' were 46 to 68% over. The search was widened after the first comparison, in which HSE06 had a factor of 14 and 61%. The four are from one study, by way of a later paper's figure, of films rich in H whose ratio we took to be 1:1:1, and don't lie on one line: deuterium's slope up to 200 °C is 0.89 eV, and H's from 300 °C is 1.29. In crystalline ZnO, where we set no bar as measured slopes disagree, HSE06's diffusivity at 300 °C was about 85 times two measured ones, which traps may lower. Models of films' anneals and transistors' drift that were built on like calculations have missed their tests against measurements.", "cell": {"name": "cell 1", "atoms": "In42 Ga14 Zn14 O98", "side_Å": 13.01, "film's_density_g/cm³": 6.27, "defects_per_cm³": "5e+20"}, "search": "438 relaxations and 360 tried hops gave 292 minima and 282 saddles that were kept. Of those, 6 sites and 13 tops were converged at 540 eV and kept, which in r²SCAN at 300 °C have 98% of the defect's time and 72% of the resistance. The main ones are given.", "lowest_sites": [{"site": "O 154 (In3)", "hydrogen": [{"nearest_O_Å": 0.981, "next_O_Å": 2.03, "between_those_O_Å": 3.0, "nearest_O's_metals": "In at 2.13 Å (6 O), In at 2.29 Å (6 O), In at 2.54 Å (5 O)", "Bader_charge_e": 0.62}], "film's_change": {"furthest_move": "O by 0.61 Å", "move_over_0.5_Å": "1 O", "bonds_made": "1 In–O"}, "over_the_lowest_eV": {"r²SCAN": 0.0, "HSE06": 0.0, "DD-PBE0": 0.01, "HISS": 0.06, "HSE06, relaxed": 0.0}, "share_of_the_defect's_time_in_r²SCAN": {"100 °C": "93%", "400 °C": "63%"}}, {"site": "O 91 (In2Zn)", "hydrogen": [{"nearest_O_Å": 0.993, "next_O_Å": 1.73, "between_those_O_Å": 2.68, "nearest_O's_metals": "In at 2.16 Å (5 O), In at 2.18 Å (6 O), Zn at 2.26 Å (4 O)", "Bader_charge_e": 0.62}], "film's_change": {"furthest_move": "Zn by 0.84 Å", "move_over_0.5_Å": "1 Zn and 1 O", "bonds_broken": "1 Zn–O", "bonds_made": "1 Zn–O"}, "over_the_lowest_eV": {"r²SCAN": 0.07, "HSE06": 0.0, "DD-PBE0": 0.0, "HISS": 0.0, "HSE06, relaxed": 0.01}, "share_of_the_defect's_time_in_r²SCAN": {"100 °C": "1%", "400 °C": "2%"}}], "lowest_way_across_in_r²SCAN": {"steps": 19, "sites": "O 135 (In3Zn), O 159 (In3), O 93 (In2Zn), O 141 (InZn3), O 91 (In2Zn), O 117 (In2Zn), O 95 (In2Zn), O 128 (In2Zn2), O 135 (In3Zn)"}, "limiting_steps": [{"step": "the proton turns on its O", "top": "a saddle", "sites": ["In2Zn"], "H_moves_Å": 2.0, "film's_change": {"furthest_move": "O by 0.93 Å", "move_over_0.5_Å": "1 O", "bonds_made": "1 In–O and 1 Zn–O"}, "hydrogen": [{"nearest_O_Å": 0.994, "next_O_Å": 1.86, "between_those_O_Å": 2.71, "nearest_O's_metals": "Zn at 2.00 Å (4 O), In at 2.27 Å (6 O), In at 2.38 Å (5 O)", "Bader_charge_e": 0.58}], "atoms_within_3.5_Å_of_the_moving_H_xyz": "H 0.00 0.00 0.00; O 0.49 -0.61 0.61; O 0.23 1.53 -1.04; Zn 0.49 1.16 1.55; In 0.17 -1.97 -1.19; O -1.24 -0.63 -2.00; O -2.60 -0.42 0.54; O -1.27 2.07 1.44; In 0.19 0.59 -2.94; O -1.23 -2.72 0.42; Zn -2.76 0.38 -1.20; In -0.56 -1.88 2.33; Zn 2.01 2.16 -0.92; Zn -1.06 2.91 -0.44; O 2.32 1.88 1.02; O 1.85 -1.20 -2.49", "imaginary_wavenumber_cm⁻¹": 278, "over_the_lowest_site_eV": {"r²SCAN": 1.22, "HSE06": 1.2, "DD-PBE0": 1.2, "HISS": 1.21, "HSE06, relaxed": 1.19}, "prefactor_from_r²SCAN's_lowest_site_THz": {"100 °C": 2.6, "200 °C": 2.7, "300 °C": 2.8, "400 °C": 2.9}, "share_of_the_network's_resistance_in_r²SCAN": {"100 °C": "42%", "400 °C": "12%"}}, {"step": "the proton moves to another O", "top": "a saddle", "sites": ["In2Zn", "InGaZn2"], "H_moves_Å": 1.94, "film's_change": {"furthest_move": "Zn by 1.02 Å", "move_over_0.5_Å": "2 Zn and 1 O", "bonds_broken": "3 Zn–O", "bonds_made": "2 Zn–O"}, "hydrogen": [{"nearest_O_Å": 1.184, "next_O_Å": 1.29, "between_those_O_Å": 2.46, "nearest_O's_metals": "Zn at 1.92 Å (4 O), In at 2.12 Å (5 O), In at 2.35 Å (5 O)", "Bader_charge_e": 0.61}], "atoms_within_3.5_Å_of_the_moving_H_xyz": "H 0.00 0.00 0.00; O -0.73 -0.93 -0.09; O 0.76 1.03 -0.07; Zn -2.10 0.40 -0.33; Ga 2.28 -0.14 -0.18; O -0.66 0.95 2.29; Zn 0.58 1.67 -1.94; O -1.28 1.18 -2.07; O 2.18 -0.36 1.71; Zn 0.65 -0.31 2.81; In 0.36 2.55 1.46; In -1.10 -2.04 -1.85; O 2.15 0.31 -2.18; In -1.86 -2.20 1.54; O 0.03 -2.29 2.39; O 2.69 -1.96 -0.40", "imaginary_wavenumber_cm⁻¹": 862, "over_the_lowest_site_eV": {"r²SCAN": 1.42, "HSE06": 1.42, "DD-PBE0": 1.43, "HISS": 1.48, "HSE06, relaxed": 1.41}, "prefactor_from_r²SCAN's_lowest_site_THz": {"100 °C": 300.0, "200 °C": 140.0, "300 °C": 87.0, "400 °C": 63.0}, "share_of_the_network's_resistance_in_r²SCAN": {"100 °C": "16%", "400 °C": "12%"}}, {"step": "the proton moves to another O", "top": "a saddle", "sites": ["InGaZn", "InGaZn2"], "H_moves_Å": 2.75, "film's_change": {"furthest_move": "Zn by 0.90 Å", "move_over_0.5_Å": "1 Zn", "bonds_broken": "2 Zn–O", "bonds_made": "1 Zn–O"}, "hydrogen": [{"nearest_O_Å": 1.205, "next_O_Å": 1.22, "between_those_O_Å": 2.37, "nearest_O's_metals": "Zn at 1.97 Å (4 O), Ga at 1.99 Å (5 O), In at 2.15 Å (6 O)", "Bader_charge_e": 0.6}], "atoms_within_3.5_Å_of_the_moving_H_xyz": "H 0.00 0.00 0.00; O 0.67 -0.83 0.55; O -0.32 0.75 -0.91; Ga 1.03 -0.81 -1.41; Zn -0.74 -0.90 1.93; O -1.91 0.47 1.23; In -0.85 2.26 0.65; Zn -2.47 0.04 -0.78; O 0.94 1.90 1.61; O -1.96 -1.79 -0.99; O 2.62 0.11 -1.21; In 2.38 1.70 0.14; Zn -0.67 1.15 -2.92; In 1.20 -2.88 0.90; O 1.36 -2.61 -1.39; O 0.83 -0.27 -3.22; O -1.24 -2.82 1.48", "imaginary_wavenumber_cm⁻¹": 926, "over_the_lowest_site_eV": {"r²SCAN": 1.45, "HSE06": 1.49, "DD-PBE0": 1.51, "HISS": 1.66, "HSE06, relaxed": 1.49}, "prefactor_from_r²SCAN's_lowest_site_THz": {"100 °C": 630.0, "200 °C": 240.0, "300 °C": 130.0, "400 °C": 91.0}, "share_of_the_network's_resistance_in_r²SCAN": {"100 °C": "13%", "400 °C": "9%"}}, {"step": "the proton moves to another O", "top": "a saddle", "sites": ["In2Zn2", "In3Zn"], "H_moves_Å": 2.95, "film's_change": {"furthest_move": "Zn by 0.50 Å", "bonds_broken": "1 Zn–O", "bonds_made": "1 Ga–O and 1 Zn–O"}, "hydrogen": [{"nearest_O_Å": 1.11, "next_O_Å": 1.36, "between_those_O_Å": 2.46, "nearest_O's_metals": "Zn at 2.07 Å (5 O), Zn at 2.09 Å (4 O), In at 2.16 Å (5 O)", "Bader_charge_e": 0.6}], "atoms_within_3.5_Å_of_the_moving_H_xyz": "H 0.00 0.00 0.00; O -0.05 -1.05 0.35; O -0.15 1.25 -0.51; Zn -0.06 -1.00 -1.74; In -0.70 -0.35 2.28; In 1.14 2.16 0.92; O 1.17 0.73 2.49; Zn 1.38 -2.54 0.37; In -2.24 2.14 -0.05; O 2.93 1.13 0.39; O 0.50 0.25 -3.12; O -2.08 1.25 2.04; O -1.97 -1.40 -2.22; O 1.30 -2.36 -1.88; In 2.87 -0.46 1.80; In -0.20 2.13 -2.73", "imaginary_wavenumber_cm⁻¹": 195, "over_the_lowest_site_eV": {"r²SCAN": 1.29, "HSE06": 1.3, "DD-PBE0": 1.31, "HISS": 1.43, "HSE06, relaxed": 1.3}, "prefactor_from_r²SCAN's_lowest_site_THz": {"100 °C": 120.0, "200 °C": 70.0, "300 °C": 50.0, "400 °C": 39.0}, "share_of_the_network's_resistance_in_r²SCAN": {"100 °C": "10%", "400 °C": "6%"}, "sets_the_barrier_in": ["r²SCAN"]}, {"step": "the proton moves to another O, with its O–H bond whole at the top", "top": "a saddle", "sites": ["In2GaZn", "In2GaZn"], "H_moves_Å": 2.12, "film's_change": {"furthest_move": "O by 0.69 Å", "move_over_0.5_Å": "1 O", "bonds_made": "1 Ga–O"}, "hydrogen": [{"nearest_O_Å": 1.076, "next_O_Å": 1.44, "between_those_O_Å": 2.48, "nearest_O's_metals": "Ga at 1.97 Å (5 O), In at 2.11 Å (5 O), In at 2.27 Å (6 O)", "Bader_charge_e": 0.63}], "atoms_within_3.5_Å_of_the_moving_H_xyz": "H 0.00 0.00 0.00; O -1.00 0.11 -0.39; O 1.38 0.26 0.31; Zn 1.42 -0.84 -1.38; In -1.38 1.76 0.87; O -0.06 1.01 2.49; O 0.88 0.60 -2.54; Ga -2.76 -0.76 -0.46; In -1.17 1.08 -2.43; O 1.12 -2.64 -0.82; In 1.63 2.19 1.39; O -0.36 -2.48 1.88; In 0.56 -0.96 2.96; O -1.40 2.71 -1.08; O -2.76 -0.97 1.41", "imaginary_wavenumber_cm⁻¹": 122, "over_the_lowest_site_eV": {"r²SCAN": 1.29, "HSE06": 1.3, "DD-PBE0": 1.31, "HISS": 1.38, "HSE06, relaxed": 1.3}, "prefactor_from_r²SCAN's_lowest_site_THz": {"100 °C": 89.0, "200 °C": 61.0, "300 °C": 47.0, "400 °C": 39.0}, "share_of_the_network's_resistance_in_r²SCAN": {"100 °C": "0%", "400 °C": "1%"}, "sets_the_barrier_in": ["HSE06", "DD-PBE0", "HSE06, relaxed"]}, {"step": "the proton turns on its O", "top": "a saddle", "sites": ["In2Ga"], "H_moves_Å": 2.32, "film's_change": {"furthest_move": "O by 0.43 Å"}, "hydrogen": [{"nearest_O_Å": 0.97, "next_O_Å": 2.33, "between_those_O_Å": 2.93, "nearest_O's_metals": "Ga at 2.08 Å (5 O), In at 2.31 Å (6 O), In at 2.31 Å (6 O)", "Bader_charge_e": 0.57}], "atoms_within_3.5_Å_of_the_moving_H_xyz": "H 0.00 0.00 0.00; O 0.89 0.20 -0.32; Ga 0.09 -0.19 -2.19; In 1.20 -0.21 1.93; O -0.70 0.83 2.06; O -0.26 -1.73 1.54; O -2.42 -0.36 -0.62; O -0.33 -1.99 -1.66; In -2.16 -0.64 1.53; O -0.58 1.50 -2.29; Ga -0.84 2.58 1.61; O 0.58 3.10 0.40; In 3.09 -0.16 -0.93; Ga -0.22 3.03 -1.30; O 1.79 -0.63 -2.72; Ga -0.18 -3.30 0.62; O -1.85 2.89 -0.11", "imaginary_wavenumber_cm⁻¹": 525, "over_the_lowest_site_eV": {"r²SCAN": 1.24, "HSE06": 1.29, "DD-PBE0": 1.29, "HISS": 1.38, "HSE06, relaxed": 1.28}, "prefactor_from_r²SCAN's_lowest_site_THz": {"100 °C": 19.0, "200 °C": 18.0, "300 °C": 17.0, "400 °C": 17.0}, "share_of_the_network's_resistance_in_r²SCAN": {"100 °C": "0%", "400 °C": "0%"}, "sets_the_barrier_in": ["HISS"]}], "long-range_barrier_eV": {"r²SCAN": 1.29, "HSE06": 1.3, "DD-PBE0": 1.31, "HISS": 1.38, "HSE06, relaxed": 1.29}, "its_range_across_methods": {"eV": 0.09, "percent_of_their_mean": 7}, "that_barrier_plus_the_lowest_site's_formation_energy_eV": {"r²SCAN": -0.12, "HSE06": 0.02, "DD-PBE0": 0.35, "HISS": 0.32, "HSE06, relaxed": 0.04}, "level_(+1/−1)_between_the_lowest_forms,_with_H⁻_alone_at_−1,_from_the_conduction_edge_eV": {"r²SCAN": 1.24, "HSE06": 1.12, "DD-PBE0": 0.79, "HISS": 0.76, "HSE06, relaxed": 1.09}, "that_level_with_the_lower_of_H⁻_and_a_hydroxyl_beside_two_trapped_electrons_eV": {"r²SCAN": 0.87, "HSE06": 0.66, "DD-PBE0": 0.31, "HISS": 0.3, "HSE06, relaxed": 0.63}, "methods_agree_on_that_one's_sign": true, "diffusivity": {"100 °C": {"log10_of_D_in_cm²/s": {"r²SCAN": -18.2, "HSE06": -18.1, "DD-PBE0": -18.2, "HISS": -19.2, "HSE06, relaxed": -18.1}, "range_in_decades": 1.1, "log10_of_D_at_the_edge": "the same", "proton's_over_deuteron's_in_r²SCAN": 2.0}, "200 °C": {"log10_of_D_in_cm²/s": {"r²SCAN": -14.6, "HSE06": -14.6, "DD-PBE0": -14.6, "HISS": -15.4, "HSE06, relaxed": -14.6}, "range_in_decades": 0.9, "log10_of_D_at_the_edge": "the same", "proton's_over_deuteron's_in_r²SCAN": 1.9}, "300 °C": {"log10_of_D_in_cm²/s": {"r²SCAN": -12.3, "HSE06": -12.3, "DD-PBE0": -12.3, "HISS": -13.0, "HSE06, relaxed": -12.3}, "range_in_decades": 0.7, "log10_of_D_at_the_edge": "the same", "proton's_over_deuteron's_in_r²SCAN": 1.7}, "400 °C": {"log10_of_D_in_cm²/s": {"r²SCAN": -10.7, "HSE06": -10.7, "DD-PBE0": -10.7, "HISS": -11.3, "HSE06, relaxed": -10.7}, "range_in_decades": 0.6, "log10_of_D_at_the_edge": "the same", "proton's_over_deuteron's_in_r²SCAN": 1.6}}, "Arrhenius_fit_of_D": {"activation_energy_eV": {"r²SCAN": 1.25, "HSE06": 1.24, "DD-PBE0": 1.24, "HISS": 1.31, "HSE06, relaxed": 1.24}, "log10_of_D0_in_cm²/s": {"r²SCAN": -1.4, "HSE06": -1.4, "DD-PBE0": -1.4, "HISS": -1.4, "HSE06, relaxed": -1.4}}, "notes": ["The defect was undone at 59 minima of charge +1, and the film gained under 0.05 eV at each."], "run_times": ["rough r²SCAN relaxations of a search, in our DFT code, 7 runs (168 atoms): 32 to 55 s each on 8 vCPUs (AMD EPYC).", "rough r²SCAN searches for saddles, from guesses or nudged elastic bands, with their descents, in our DFT code, 119 runs (169 atoms): 30 to 114 s each on one H200.", "rough r²SCAN relaxations of a search, in our DFT code, 56 runs (168 atoms): 7 to 18 s each on one H200.", "rough r²SCAN relaxations of a search, in our DFT code, 2 runs (168 atoms): 15 to 18 s each on one H100.", "rough r²SCAN searches for saddles, from guesses or nudged elastic bands, with their descents, in our DFT code (169 atoms): 103 s on one H100.", "r²SCAN relaxation and single point, in our DFT code, 6 runs (169 atoms): 12 to 21 s each on one H200.", "single points in HSE06, DD-PBE0, HISS, with the search for lower states, in our DFT code, 18 runs (169 atoms): 37 to 77 s each on one H200.", "HSE06 relaxation and single point, in our DFT code, 6 runs (169 atoms): 21 to 33 s each on one H200.", "the whole cell's rough r²SCAN force constants, by finite differences, in our DFT code, 18 runs (169 atoms): 119 to 209 s each on one H200.", "r²SCAN saddle search and single point, in our DFT code, 12 runs (169 atoms): 14 to 23 s each on one H200.", "HSE06 saddle search and single point, in our DFT code, 12 runs (169 atoms): 29 to 55 s each on one H200.", "the molecule H₂ in each method, in our DFT code (2 atoms): 46 s on one H200.", "r²SCAN saddle search and single point, in our DFT code (169 atoms): 344 s on 8 vCPUs (Intel Xeon).", "single points in HSE06, DD-PBE0, HISS, with the search for lower states, in our DFT code (169 atoms): 42 s on one H100.", "HSE06 saddle search and single point, in our DFT code (169 atoms): 34 s on one H100.", "the whole cell's rough r²SCAN force constants, by finite differences, in our DFT code (169 atoms): 150 s on one H100."]}